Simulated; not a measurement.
{"formula": "AcP3N6", "space_group": "Ibam", "property": "refractive index and optical absorption", "method": {"name": "r²SCAN by independent particles, moved to HSE06's gap, without excitons, local fields, phonons or spin–orbit coupling", "program": "dft", "known_error": "In our tests on 54 crystals with direct gaps over 1.2 eV, it missed the refractive index measured below the gap by 3% on average, while Abbe numbers were about a quarter too high, and absorption near the edge was often only half the measured."}, "notes": ["The onsets share the error of HSE06's gap. In our tests on 150 semiconductors to which it gave 1 to 4 eV, HSE06 missed the measured gap by 0.3 eV on average, and was up to about 1 eV too narrow in ionic ones.", "Coordinates of k are in the reciprocal axes of the conventional cell.", "The remaining notes are on the crystal's structure and ground state.", "The gap in r²SCAN is typically 20 to 30% too narrow, by our tests."], "structure": {"cell": {"a": 6.945, "b": 9.472, "c": 8.795}, "sites": [["Ac", "4a", 0, 0, 0.25], ["P", "4b", 0.5, 0, 0.25], ["P", "8j", 0.1095, 0.3174, 0], ["N", "8j", 0.0513, 0.1624, 0], ["N", "16k", 0.1487, 0.4065, 0.1503]], "relaxed_in": "r²SCAN", "starting_structure": "a calculated one from the Alexandria database"}, "values": {"refractive_index_at_long_wavelengths": 2.05, "electronic_permittivity": 4.2, "refractive_index_at_589_nm": 2.1, "refractive_index_at_589_nm_by_polarisation": {"along a": 2.02, "along b": 2.19, "along c": 2.09}, "birefringence_at_long_wavelengths": 0.144, "birefringence_at_589_nm": 0.162, "abbe_number": 27, "onset_of_direct_absorption_at_1_per_μm_eV": 3.94, "onset_above_band_gap_eV": 1.14, "onset_of_direct_absorption_at_10_per_μm_eV": 4.78, "direct_absorption_at_589_nm_per_μm": 0, "efficiency_of_an_ideal_solar_cell_0.5_μm_thick_by_direct_absorption_percent": 1.2}, "ground_state": {"method": "r²SCAN", "program": "dft", "energy_above_hull_meV_per_atom": 192, "magnetic_order": "none"}, "notes_on_the_results": {"notes": ["Every transition is moved up by 0.87 eV, which makes the least direct gap 3.05 eV, as in HSE06. The band gap in HSE06 is 2.79 eV, and without phonons nothing is absorbed between the two.", "The transition across r²SCAN's least direct gap, at a point near k = (0, 0.2, 0), is weak: its Kane energy 2|p|²/m is 0.08 eV, as a mean over polarisations (0.00 along a, 0.00 along b and 0.25 along c). The first transition at that point whose mean Kane energy is 1 eV or more lies 2.69 eV higher.", "Direct absorption that is under 1 per μm, but can still matter in a thick piece, begins at the least direct gap of 3.05 eV.", "Some polarisation reaches 1 per μm at 3.27 eV, and at 4.36 eV all of them do, a spread of 1.09 eV. By axis, it is first reached at 3.99 eV along a, 4.36 eV along b and 3.27 eV along c.", "Up to 10 eV, the mean ε₂, smoothed by 0.1 eV, has peaks of 4.1 at 6.9 eV, 4.5 at 8.2 eV and 4.4 at 9.2 eV.", "Sunlight (AM1.5G) offers 3.1 mA/cm² above the band gap of 2.79 eV, of which a film 500 nm thick on a mirror, with no reflection at its front, absorbs 0.6 by direct transitions. With only the radiative loss of a perfect absorber with that gap, a film's efficiency would be 1.2%."]}, "run_times": {"this_property": ["HSE06 single point with band energies (20 atoms, 45 k-points, bands at 5 k-points): 22 s on 32 vCPUs (AMD EPYC).", "r²SCAN single point with independent-particle optics, 2 runs (20 atoms, 72 k-points): 25 s (1 k-point for the optics, 53 empty bands) and 3.5 min (86 empty bands, k·p interpolation between the k-points) on 4 vCPUs.", "Together these used 27 vCPU-minutes."]}}